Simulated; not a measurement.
{"formula": "Ca5Pd2Sb", "space_group": "I4/mcm", "property": "relaxed structure and formation energy", "method": {"name": "r²SCAN", "program": "dft", "known_error": "On alloys and other crystals with few anions or none in our tests, it missed measured formation enthalpies by 0.05 eV per atom and volumes by 1.5% on average. Its competing phases and elements may have used any of our builds. Put on one zero, their energies agreed within 0.13 meV per atom in nine of ten, but about one magnetic run in fifty ended in another state."}, "notes": ["A learned potential took the relaxation's first steps, and DFT finished it. No distortion of lower symmetry was looked for, except any that an order of spins or orbitals brings, so the crystal may be unstable against one.", "The values with spin–orbit coupling rest on a further run, with no atom moved. All the others leave it out.", "The hull is built from a list of measured and predicted phases of these elements, in the same method. Most of those were relaxed by a learned potential and then loosely by DFT, which in a few left the potential's cell as it was.", "In our tests the cohesive energies of 22 transition metals missed by 0.4 eV per atom on average, and a compound carries its elements' errors in proportion.", "The states at the Fermi level are averaged over about 0.1 eV.", "A label such as Ca1 counts that element's sites, in the structure's order.", "The formation energy is relative to fcc Ca, fcc Pd (ferromagnetic in r²SCAN, unlike the real metal; the moments lower that metal by about 10 meV per Pd atom) and rhombohedral Sb.", "Our list of phases has no other structure of this formula, so none was compared."], "structure": {"cell": {"a": 7.849, "c": 14.485}, "sites": [["Ca", "4c", 0, 0, 0], ["Ca", "16l", 0.1695, 0.6695, 0.137], ["Pd", "8h", 0.3765, 0.8765, 0], ["Sb", "4a", 0, 0, 0.25]], "relaxed_in": "r²SCAN", "before_relaxation": {"source": "a calculated one, made by putting other elements into a structure from the Materials Project or the Crystallography Open Database and relaxing it with the learned potential PET-OMat", "space_group": "I4/mcm", "cell": {"a": 7.911, "c": 14.479}, "sites": [["Ca", "4c", 0, 0, 0], ["Ca", "16l", 0.1677, 0.6677, 0.1368], ["Pd", "8h", 0.3751, 0.8751, 0], ["Sb", "4a", 0, 0, 0.25]]}}, "values": {"formation_energy_eV_per_atom": -0.768, "energy_above_hull_meV_per_atom": 24, "cohesive_energy_eV_per_atom": 3.41, "band_gap_eV": 0.0, "states_at_fermi_level_per_eV_per_atom": 0.46, "unenhanced_sommerfeld_coefficient_mJ_per_K2_per_mol_of_atoms": 1.09, "density_g_per_cm3": 3.98, "volume_Å3_per_atom": 27.89, "magnetic_order": "none", "formation_energy_with_spin_orbit_eV_per_atom": -0.766, "band_gap_with_spin_orbit_eV": 0.0, "states_at_fermi_level_with_spin_orbit_per_eV_per_atom": 0.46, "dimensions_of_bonding": 3, "is_polar": false, "nearest_neighbours_Å": {"Pd–Pd": 2.74, "Ca–Pd": 3.04, "Ca–Sb": 3.34}, "neighbours": {"Ca1": "4 Pd at 3.11 Å, 8 Ca at 3.53 Å and 2 Sb at 3.62 Å", "Ca2": "3 Pd (1 at 3.04 and 2 at 3.06 Å), 2 Sb at 3.34 Å and 4 Ca (2 at 3.53, 1 at 3.73 and 1 at 3.76 Å)", "Pd": "1 Pd at 2.74 Å and 8 Ca (2 at 3.04, 4 at 3.06 and 2 at 3.11 Å)", "Sb": "10 Ca (8 at 3.34 and 2 at 3.62 Å)"}, "lowest_mixture_of_other_formulas": [{"formula": "Ca3Pd2", "space_group": "R-3", "share_of_atoms": 0.5, "formation_energy_eV_per_atom": -0.621, "structure_is_from": "the Materials Project"}, {"formula": "Ca5Sb3", "space_group": "Pnma", "share_of_atoms": 0.333, "formation_energy_eV_per_atom": -1.194, "structure_is_from": "the Materials Project"}, {"formula": "Ca7Pd3", "space_group": "Pnma", "share_of_atoms": 0.167, "formation_energy_eV_per_atom": -0.503, "structure_is_by_analogy": true}], "energy_above_that_mixture_meV_per_atom": 24}, "notes_on_the_results": {"notes": ["The relaxed crystal is itself among the listed phases, one from Alexandria.", "No moments survive from a start with parallel spins."]}, "run_times": {"relaxation_and_ground_state": ["The learned potential PET-MAD, first guess at the structure, which DFT may not use (16 atoms): 10 s on 4 vCPUs (Intel Xeon).", "r²SCAN single point, 4 runs (16 atoms): from 13 s (75 k-points, light settings) to 31 s (200 k-points) on 4 vCPUs (AMD EPYC), summing to 96 s.", "r²SCAN relaxation (16 atoms, 5×5×5 k-mesh, 5 steps): 14 s on 16 vCPUs (AMD EPYC).", "r²SCAN single point with band energies (16 atoms, 5×5×5 k-mesh, bands at 61 k-points): 32 s on 16 vCPUs (Intel Xeon).", "r²SCAN single point with density of states (16 atoms, 75 k-points, 600-point k-mesh for the density of states): 17 s on 16 vCPUs (AMD EPYC).", "r²SCAN+SOC single point with density of states (16 atoms, 75 k-points, 600-point k-mesh for the density of states): 55 s on 16 vCPUs (AMD EPYC).", "Together these used 39 vCPU-minutes."]}}